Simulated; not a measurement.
{"formula": "Pt5AgSi", "space_group": "P4/mmm", "property": "electron–phonon coupling and superconductivity", "method": {"name": "Harmonic phonons and their coupling to the electrons by linear response in PBEsol, with spin–orbit coupling, and then the isotropic Eliashberg equations, with an assumed μ* of 0.13, the conventional value (arXiv:cond-mat/9604124), which we take at the phonons' root mean square energy", "program": "dft", "known_error": "In our tests on 11 heavy superconductors it gave 0.4 to 3.4 times the measured transition temperatures, and typically 0.8 times."}, "notes": ["The mesh of phonons stands for a supercell 12 Å wide. The electrons' smearing of 0.4 eV, with which the phonons were calculated, can hide a weak charge-density wave. For the sums over the Fermi surface, the phonons and their coupling were interpolated onto a much denser mesh.", "A transition temperature of zero means that none was found down to 0.1 K.", "It's in PBEsol since we don't run r²SCAN's linear response with spin–orbit coupling."], "caution": "Some of these results are doubtful; see the notes after them.", "values": {"electron_phonon_coupling_lambda": 0.28, "lambda_by_the_element_that_moves": {"Pt": 0.24, "Ag": 0.02, "Si": 0.01}, "three_lowest_branches_share_of_lambda_percent": 29, "most_strongly_coupled_share_of_the_zone_that_gives_half_of_lambda_percent": 46, "superconducting_temperature_K": 0.0, "superconducting_temperature_at_other_mu_star_K": {"0.10": 0, "0.16": 0}, "superconducting_temperature_anisotropic_K": 0.0, "sommerfeld_coefficient_with_phonon_enhancement_mJ_per_K2_per_mol_of_formula_units": 13, "states_of_both_spins_at_fermi_level_per_eV_per_atom": 0.6, "plasma_energy_eV": 4.7, "root_mean_square_fermi_speed_1e6_m_per_s": 0.46, "coupling_weighted_logarithmic_mean_phonon_energy_meV": 11, "coupling_weighted_root_mean_square_phonon_energy_meV": 15, "lambda_times_mean_square_phonon_energy_meV2": 60, "phonon_energy_below_which_half_of_lambda_lies_meV": 11, "highest_phonon_energy_meV": 48}, "structure": {"cell": {"a": 3.925, "c": 7.103}, "sites": [["Pt", "1a", 0, 0, 0], ["Pt", "4i", 0, 0.5, 0.2958], ["Ag", "1c", 0.5, 0.5, 0], ["Si", "1b", 0, 0, 0.5]], "relaxed_in": "r²SCAN", "starting_structure": "a calculated one from the Materials Project"}, "ground_state": {"method": "r²SCAN", "program": "dft", "energy_above_hull_meV_per_atom": 52, "magnetic_order": "none"}, "notes_on_the_results": {"notes": ["The values aren't for the structure given, but for the one to which it relaxes again in PBEsol without spin–orbit coupling, where its volume is 1.7% smaller.", "The density of states is averaged over much less than 0.1 eV, and a mean over that range differs from it.", "With an eighth of the points on the mesh for the Fermi surface, λ comes out within 1%. The density of states on the mesh for the Fermi surface is 5% below the converged one, so λ is probably about as much too low. The figure that is given for the states at the Fermi level is the converged one, and not the mesh's. The phonons' own mesh wasn't refined. At q = (0.5, 0, 0), q = (0.5, 0, 0.5), q = (0.5, 0.5, 0) and q = (0.5, 0.5, 0.5) in the reciprocal axes of the cell that is given, where a distortion would double the primitive cell, the phonons are merely interpolated, so an instability there could be missed."]}, "run_times": {"this_property": ["PBEsol single point, 2 runs (7 atoms): 6 s (96 k-points) and 12 s (810 k-points) on 4 vCPUs (AMD EPYC).", "PBEsol relaxation (7 atoms, 384 k-points, 5 steps): 14 s on 4 vCPUs (AMD EPYC).", "PBEsol+SOC DFPT electron–phonon coupling with its ground state, Boltzmann resistivity and Eliashberg equations (7 atoms, 486 k-points, 18-point q-mesh, 9,216-point fine k- and q-mesh): 24 min on 60 vCPUs (Intel Xeon).", "Together these used 24 vCPU-hours."]}}